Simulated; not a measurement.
{"formula": "SrRh6Sn6", "space_group": "Immm", "property": "electric field gradients and quadrupole couplings", "method": {"name": "r²SCAN", "program": "dft", "known_error": "In our tests on 74 crystals, 83 quadrupole couplings of various elements lay typically 10% from the measured ones, and within 25% four times in five, though small ones can be far off."}, "notes": ["The gradients are for atoms at rest. Vzz is the tensor's principal value of largest size. A coupling is the size of eQVzz/h, for the isotope's tabulated quadrupole moment Q (Stone, IAEA, INDC(NDS)-0833, 2021). A site's number counts its element's sites in the structure's order.", "Spin–orbit coupling is left out, which can move the gradients at and beside Sn. In our tests it moved some heavy elements' by next to nothing, and Bi's in Bi₂Se₃ by over half."], "values": {"sites": {"Sr": {"Vzz_1e21_V_per_m2": -3.85, "asymmetry": 0.02, "Vzz_axis": "along b (towards a neighbouring Sn)", "isotope": "87Sr", "quadrupole_coupling_size_MHz": 28.4, "highest_NQR_line_MHz": 4.73}, "Rh1": {"Vzz_1e21_V_per_m2": 5.24, "asymmetry": 0.38}, "Rh2": {"Vzz_1e21_V_per_m2": 5.37, "asymmetry": 0.31}, "Sn1": {"Vzz_1e21_V_per_m2": -14.9, "asymmetry": 0.01}, "Sn2": {"Vzz_1e21_V_per_m2": -22.0, "asymmetry": 0.48}, "Sn3": {"Vzz_1e21_V_per_m2": -19.8, "asymmetry": 0.57}}}, "structure": {"cell": {"a": 5.671, "b": 8.726, "c": 9.806}, "sites": [["Sr", "2a", 0, 0, 0], ["Rh", "4h", 0, 0.2482, 0.5], ["Rh", "8k", 0.25, 0.25, 0.25], ["Sn", "4g", 0, 0.3398, 0], ["Sn", "4i", 0, 0, 0.3366], ["Sn", "4j", 0.5, 0, 0.1705]], "relaxed_in": "r²SCAN", "starting_structure": "a calculated one from the Alexandria database"}, "ground_state": {"method": "r²SCAN", "program": "dft", "energy_above_hull_meV_per_atom": 38, "magnetic_order": "none"}, "notes_on_the_results": {"notes": ["At Rh1, Rh2, Sn1, Sn2 and Sn3, a coarser mesh of k-points may change the gradient by up to a quarter, or by 0.04 × 10²¹ V/m² where it is small."]}, "run_times": {"this_property": ["r²SCAN single point with electric field gradients, 2 runs (13 atoms): 18 s (360 k-points) and 32 s (768 k-points) on 16 vCPUs (Intel Xeon)."]}}